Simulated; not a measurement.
{"formula": "SrNpO3", "space_group": "Imma", "property": "refractive index and optical absorption", "method": {"name": "r²SCAN by independent particles, moved to HSE06's gap, without excitons, local fields, phonons or spin–orbit coupling", "program": "dft", "known_error": "We have no test on magnets, and in our tests on 54 other crystals with direct gaps over 1.2 eV, it missed the refractive index measured below the gap by 3% on average."}, "notes": ["Spin–orbit coupling, which is left out, splits a partly filled f shell, and may change the gap and this spectrum markedly.", "The onsets share the error of HSE06's gap. We have no test on such magnets, and in our tests on four magnetic dioxides of actinides HSE06 missed the measured gap by 0.3 eV on average.", "The remaining notes are on the crystal's structure and ground state.", "A partly filled 5f shell has several states in r²SCAN, and a calculation can end in one that is up to 0.1 eV per atom above the lowest, with another gap and another ranking of the magnetic orders.", "The ground state's moments on neptunium are the spins alone, without the orbital moments that spin–orbit coupling brings. The real moments on neptunium, and their order, may be quite different, or they may vanish.", "r²SCAN puts the filled 5f levels of neptunium too high and the empty ones too low, so the real gap may be much wider than r²SCAN's, as it was by 1.5 to 2 eV in our tests of three dioxides.", "With spin–orbit coupling a gap in r²SCAN is usually too narrow, so it needn't be nearer the real one than the gap without.", "r²SCAN can choose the wrong magnetic order, or give one to a crystal that really has none."], "caution": "Some of these results are doubtful; see the notes after them.", "values": {"refractive_index_at_long_wavelengths": 1.98, "electronic_permittivity": 3.92, "refractive_index_at_589_nm": 2.02, "refractive_index_at_589_nm_by_polarisation": {"along a": 2.02, "along b": 2.01, "along c": 2.05}, "birefringence_at_long_wavelengths": 0.037, "birefringence_at_589_nm": 0.049, "abbe_number": 29, "onset_of_direct_absorption_at_1_per_μm_eV": 3.59, "onset_above_band_gap_eV": 0.14, "onset_of_direct_absorption_at_10_per_μm_eV": 3.92, "direct_absorption_at_589_nm_per_μm": 0, "efficiency_of_an_ideal_solar_cell_0.5_μm_thick_by_direct_absorption_percent": 0.9}, "structure": {"cell": {"a": 6.114, "b": 8.595, "c": 6.102}, "sites": [["Sr", "4e", 0, 0.25, 0.4773], ["Np", "4a", 0, 0, 0], ["O", "4e", 0, 0.25, 0.8858], ["O", "8g", 0.25, 0.0659, 0.25]], "relaxed_in": "r²SCAN", "starting_structure": "a calculated one, made by putting other elements into a structure from the Materials Project or the Crystallography Open Database and relaxing it with the learned potential PET-OMat"}, "ground_state": {"method": "r²SCAN", "program": "dft", "energy_above_hull_meV_per_atom": 20, "magnetic_order": "antiferromagnetic"}, "notes_on_the_results": {"notes": ["Every transition is moved up by 1.96 eV, which makes the least direct gap 3.45 eV, as in HSE06. That is also its band gap.", "The transition across r²SCAN's least direct gap is forbidden or nearly so: its Kane energy 2|p|²/m is under 0.01 eV. No transition at that point up to 3.0 eV higher has a mean Kane energy of 1 eV.", "Some polarisation reaches 1 per μm at 3.55 eV, and at 3.73 eV all of them do, a spread of 0.18 eV. By axis, it is first reached at 3.57 eV along a, 3.73 eV along b and 3.58 eV along c.", "Up to 10 eV, the mean ε₂, smoothed by 0.1 eV, has peaks of 1.2 at 4.0 eV, 1.1 at 5.5 eV, 2.8 at 6.7 eV and 4.8 at 8.2 eV.", "The shift exceeds the gap that it corrects, so the strength of the absorption near the edge is uncertain. Where that absorption is strong, the index is uncertain too, even at long wavelengths. In a magnet one shift for all transitions is crude, and those within an ion's own shell, which colour many such crystals, are missing. With Np, spin–orbit coupling could lower the edge by anything from almost nothing to about 1.2 eV, and no value from this spectrum is corrected for that. If p, d or f levels of Np form a band edge, spin–orbit coupling mixes them, which can brighten a weak or forbidden transition, though not one that parity forbids, and can shrink the spread between polarisations. r²SCAN misplaces the f levels of Np, so the transitions from or to them are unreliable.", "The order of its spins splits polarisations that the given structure makes alike, so the spread of the onsets is unsure, and the birefringence may owe something to that order.", "The remaining notes are on the crystal's structure and ground state.", "The crystal lies 20 meV per atom above another structure of this formula, one from OQMD in space group Pnma.", "In rougher runs, whose k-points may differ, another magnetic order lies only 0.2 meV per Np above the one that is given, and has a gap in r²SCAN that is about 0.3 eV narrower."]}, "run_times": {"this_property": ["HSE06 single point with band energies, 2 runs (20 atoms, 30 k-points, bands at 4 k-points, spin-polarised): 8.3 to 13 min each on 16 vCPUs (Intel Xeon).", "PBEsol+U single point, 2 runs (20 atoms, 8 k-points, spin-polarised): 28 s to 2.0 min each on 4 vCPUs.", "PBEsol+U search for the lowest filling of the orbitals (20 atoms, 8 k-points, spin-polarised, light settings): 4.3 min on 4 vCPUs (AMD EPYC).", "r²SCAN single point with independent-particle optics, 2 runs (20 atoms, 108 k-points, spin-polarised): 8.0 min (1 k-point for the optics, 95 empty bands) and 35 min (134 empty bands, k·p interpolation between the k-points) on 16 vCPUs (Intel Xeon).", "Together these used 18 vCPU-hours."]}}